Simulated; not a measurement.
{"formula": "NbSe2", "space_group": "R3m", "property": "magnetic moments under pressure", "method": {"name": "r²SCAN+rVV10, from cells of slightly less and more volume with the shape and atoms relaxed, at 0 K", "program": "dft", "known_error": "In our tests of r²SCAN on three strongly magnetic metals, the net moment's fall with pressure was within 12% of the measured one in two of them, but three times too small in YFe₂, and in 29 crystals whose d ln m/d ln V was 1 or more, another meta-GGA found no magnetic order in half, and typically differed by a factor of two in the rest."}, "notes": ["Its molecules, chains or layers are only weakly bound to one another, so the modulus, and any slope per GPa, is rough.", "The remaining notes are on the crystal's structure and ground state.", "r²SCAN+rVV10 can give a metal moments that are too large, or that the real one lacks, and can choose the wrong order."], "caution": "The crystal's structure or ground state is in some doubt; see the notes after the results.", "values": {"log_moment_slope_with_log_volume": 1.05, "hydrostatic_bulk_modulus_GPa": 35.2}, "measured": ["Measured on NbSe2 (P63/mmc): bulk modulus 41 GPa."], "structure": {"cell": {"a": 3.473, "c": 19.383}, "sites": [["Nb", "3a", 0, 0, 0], ["Se", "3a", 0, 0, 0.2474], ["Se", "3a", 0, 0, 0.4196]], "relaxed_in": "r²SCAN+rVV10", "starting_structure": "a calculated one from the Alexandria database"}, "ground_state": {"method": "r²SCAN+rVV10", "program": "dft", "energy_above_hull_meV_per_atom": 0, "magnetic_order": "ferromagnetic", "kind_of_order_is_decided_in_this_method": false}, "notes_on_the_results": {"notes": ["With 2% less and more volume (steps of 0.02 in ln V), and the shape and atoms relaxed, in the same magnetic order, the pressure changes by +0.77 and −0.63 GPa, which is a bulk modulus of 35.2 GPa. Each 1% of volume changes a by 0.14% and c by 0.72%.", "The integral of the spin density's size, which is 0.33 μB per atom, changes by −2.48% when squeezed and by +1.72% when stretched, so d ln m/d ln V is 1.05. The net moment changes by −0.020 and +0.012 μB per formula unit.", "The remaining notes are on the crystal's structure and ground state.", "The crystal's relaxation began in space group Fmm2 with 3 atoms in the primitive cell, and didn't keep that symmetry, though it ended within 0.03 Å of some that it had lacked.", "The magnetic order is undecided, since the lowest states are too close to rank with confidence."]}, "run_times": {"this_property": ["r²SCAN+rVV10 relaxation in a fixed cell, 9 runs (12 atoms, 336 k-points, spin-polarised): from 42 s (1 step) to 2.0 min (3 steps) on 16 vCPUs, summing to 10 min."]}}